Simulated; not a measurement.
{"formula": "Sr6Bi2PS", "space_group": "P2_1/c", "property": "magnetic ground state among collinear orders", "method": {"name": "r²SCAN+rVV10", "program": "dft", "known_error": "On metals with no moment on V to Ni or in an f shell in our tests, it told rightly whether a magnet has a net moment or is an antiferromagnet in 4 of 7, gave moments to 7 of 18 that have no magnetic order, and made weak magnets' moments several times too large. Its competing phases and elements may have used any of our builds. Put on one zero, their energies agreed within 0.13 meV per atom in nine of ten, but about one magnetic run in fifty ended in another state."}, "notes": ["The moments are spins alone, and a site's is that within a sphere whose radius is about 0.4 of its atom's shortest bond.", "A label such as Sr1 counts that element's sites, in the structure's order.", "The values with spin–orbit coupling rest on a further run, with no atom moved and the spins started along c. All the others leave it out.", "The polarisation is averaged over about 0.1 eV."], "caution": "Some of these results are doubtful; see the notes after them.", "structure": {"cell": {"a": 7.568, "b": 8.566, "c": 13.406, "beta": 124.23}, "sites": [["Sr", "4e", 0.1314, 0.041, 0.2495], ["Sr", "4e", 0.2362, 0.6948, 0.0572], ["Sr", "4e", 0.3775, 0.1885, 0.0583], ["Bi", "4e", 0.2891, 0.0921, 0.7479], ["P", "2a", 0, 0, 0], ["S", "2d", 0.5, 0, 0.5]], "relaxed_in": "r²SCAN+rVV10", "starting_structure": "a calculated one from the Alexandria database"}, "values": {"magnetic_order": "ferromagnetic", "kind_of_order_is_decided_in_this_method": false, "net_moment_μB_per_formula_unit": 0.99, "magnetisation_T": 0.032, "site_moments_μB": {"Sr1": 0.03}, "spin_polarisation_at_fermi_level_percent": 92, "with_spin_orbit": {"net_spin_moment_μB_per_formula_unit": 0.97}, "without_it_on_the_same_k_points": {"net_spin_moment_μB_per_formula_unit": 0.97}, "list_of_orders": [{"order": "parallel spins", "energy_meV_per_magnetic_atom": 0}, {"order": "no moments", "energy_meV_per_magnetic_atom": 16.9}]}, "ground_state": {"method": "r²SCAN+rVV10", "program": "dft", "energy_above_hull_meV_per_atom": 86}, "notes_on_the_results": {"notes": ["A rougher run with slight opposed spins ended close enough in energy to parallel spins that those may not be the lowest, so the kind of order isn't decided.", "By their coarse meshes of k-points, the list's energies can be several meV off.", "DFT often gives a metal weak moments that the real one lacks, so this one's may not be real.", "This is the lowest state found from nine collinear starts. The list's distances and energies, per Sr, are from rougher runs with fewer k-points, on the structure relaxed from parallel spins. With the two compared states relaxed and with the full k-points, the best other state lies 16.1 meV per Sr higher. Most of the moment lies outside the spheres of the atoms that count as magnetic, so these energies aren't couplings between those atoms' spins. One rougher run, whose opposed spins are slight within the atomic spheres, ended 4.7 meV per Sr above parallel spins, and isn't counted among the other states. So parallel spins may lead by less or not at all."]}}